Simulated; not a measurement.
{"property": "capture of carriers at a defect's level", "host": "4H-SiC", "formula": "SiC", "space_group": "P6_3mc", "defect": "C on a site of Si next to an interstitial N", "symbol": "C_Si–N_i", "level": "(+2/+1)", "lies_on": "the hexagonal site of Si", "series": ["Capture at the levels of C_Si–N_i in 4H-SiC", "Capture at the (+2/+1) level of C_Si in 4H-SiC, alone and with a neighbouring defect", "Capture at the (+2/+1) level of N_i in 4H-SiC, alone and with a neighbouring defect"], "method": "Every value is calculated by DFT, and not measured, in our plane-wave PAW DFT code. Each is under its method's name: the screened hybrid HSE06; DD-r²SCAN, which is r²SCAN with a share of 1/ε∞ = 0.151 of unscreened exact exchange; the middle-range hybrid HISS; or plain r²SCAN, whose gap is too narrow. The cell has 160 sites, on r²SCAN's lattice, with a shifted 2×2×2 k-mesh and smooth cutoffs centred on 480 eV (HSE06 and HISS) and 510 eV (DD-r²SCAN and r²SCAN). Each charge's start came from a search of many sites, shapes and spins in r²SCAN and HSE06, on an earlier build. HSE06 relaxed those starts. To find two states that a downhill path joins, one charge's structure is then given the other charge and relaxed. Each method relaxed both states at those spins, and followed each along the line through the minima, with closed shells kept unpolarised. Lower electronic states were searched for at both minima's structures, and not at the other points. The points take a looser SCF tolerance than the default, which moved a test's energy by under 0.2 meV. Where the carrier leaves its orbital on the defect, the difference of the two curves is extended as a straight line. Levels have Kumagai and Oba's correction (Phys. Rev. B 89, 195205), and count from that method's own band edges. The ions beyond the cell are added, as a second vibration that a point charge displaces, to the relaxation energies, Huang–Rhys factors, light, barriers and cross-sections. Cross-sections follow Alkauskas, Yan and Van de Walle (Phys. Rev. B 90, 075202), on each method's anharmonic curves. All take HSE06's electron–phonon coupling with the bands within 26 meV of the edge, uncorrected for the cell's charge, and a point charge's Sommerfeld factor at HSE06's harmonic mean mass. That analysis is by our own code. There is no spin–orbit coupling, dispersion term, vibrational entropy or narrowing of the gap by vibrations.", "lab_check": {"result": "This kind missed most of the marks that were set before it was compared with measurements. Only its levels passed. The figures are HSE06's, mostly for Si, Ge and GaN, and no gate oxide or silicon nitride was checked.", "levels": "Passed in HSE06 and DD-r²SCAN, and missed in the other two. 55 of 57 were found, and missed by 0.13 eV on average (10% of the gap), and by up to 0.67. DD-r²SCAN's missed by 0.13, HISS's by 0.18 and r²SCAN's by 0.28. Differences within a host missed by 0.14 eV, which is 90% of their mean size, though those over 0.2 eV had the right sign in 93% of pairs. The only three in oxides (Ga₂O₃ and ZnO) were all about 0.4 eV too shallow (34 to 71% of their depth). HSE06's gaps of GaN and AlN are 8% too narrow, and the other hybrids' 5 to 16% too wide. Oxides' gaps may be further off.", "relaxation_energies": "Missed. 20 were too large by 0.17 eV on average (53% of the measured mean), as an offset and not a factor, and the other hybrids' were larger still. In GaN about 0.07 eV of that comes from how the measured ones are defined. Changes within a host were good to 28%, and those over 0.1 eV had the right sign in 96% of pairs. Ten phonon energies were 37% too low, largely as they leave out the ions beyond the cell.", "light": "Missed. All 16 energies were too low, by 0.45 eV on average (17%; DD-r²SCAN's missed by 12% and HISS's by 11%) and by up to 1.3 in ZnO, though changes over 0.2 eV within a host all had the right sign. Ten widths in GaN were within 11% on average, but their order was unreliable.", "cross_sections": "Missed badly. 30 of 44 got a value. The 16 that release under three times their relaxation energy were off by a median factor of 10, and by up to 10⁵. The other 14 were off by a median factor of about 6,000, and by up to 10¹⁰ or more, nearly all too low, as were all 7 at attractive centres.", "barriers": "Missed. The cross-sections' own had a value for only 11, which missed by 0.02 eV on average, or as much as their size. Of the 16 classical barriers on the curves, 8 were under 0.1 eV, and the rest were 0.12 to 2.3 eV. So a high barrier or a small cross-section here doesn't show that the real capture is slow."}, "known_error": "A random sample, of 69 levels of 25 defects, was repeated in HSE06 in a cell about twice as large, at one k-point. In gaps over 2 eV the levels moved by 0.3% of the gap on average, the relaxation energies by 1.5% of their mean and the barriers by 5% of theirs. In narrower gaps those were 1.3%, 7% and 27%, the last mostly in a few cases. Cross-sections typically moved under twofold, but at worst by over 10⁵ (in Ge). By the later, fuller set of those repeats, about one in nine distances between the minima, and one in seven Huang–Rhys factors, moved by 10% or more. Searching 26 crossings in all coordinates changed their barriers by about 20% of their mean, and lowered 5 by over 0.1 eV. In a small cell, VASP's HSE06 repeated 172 sums of the two relaxation energies to 0.3% of their mean in the wider gaps, and to 0.5% in the narrower. In one more it ended in another electronic state, and was 55% higher. A barrier that rests on an extended curve is rough. Searching 61 defects again, with three times the random moves, found a lower state at 7 of their 183 stable charges (4%).", "definitions": "Q is the mass-weighted distance along the straight line from the higher charge's minimum (x = 0) to the lower's (x = 1). A charge's relaxation energy is its energy at the other's structure above its own minimum. Its phonon energy is from the cell's curvature along Q about that minimum, and its Huang–Rhys factor counts the phonons in its relaxation. A barrier on the curves is the least classical energy at which the two states meet, with the carrier at its band's edge. Tunnelling or a crossing off the line can make a real activation energy far lower, and a repulsive centre's field adds to it. Marcus's is (released − λ)²/4λ, for the mean relaxation energy λ, where the two are within twofold. A capture is inverted if it releases more than the final charge's relaxation energy. Light's energies are vertical ones, between the level and that band's edge. They're given where they lie in the gap and both charges keep the carrier on the defect, and don't show that it glows. A width is at half height, for a Gaussian. It takes one vibration along the line for all those in the cell, and so is narrower than they would give wherever soft and stiff ones both take part. A cross-section is for direct capture by many phonons alone, into one final structure, and is the coefficient over √(3kT/m), with the density-of-states mass. It leaves out capture through excited or hydrogen-like states, other vibrations, Auger capture and light, so a real one can be far larger. The carrier is taken to be in its band, though many oxides trap holes by themselves. A host's atom between the sites, with an empty site beside it, has sometimes just swung aside by about 1 Å, with its bonds whole. A small v is a vacancy.", "notes_with_values_in_HSE06_unless_they_name_another_method": ["Some of these results are doubtful; see the notes after them."], "band_gap_eV": {"HSE06": 3.14, "DD-r²SCAN": 3.5, "HISS": 3.68, "r²SCAN": 2.61}, "level_above_valence_band_eV": {"HSE06": 0.97, "DD-r²SCAN": 1.02, "HISS": 1.15, "r²SCAN": 0.58}, "distance_between_the_minima_u½Å": {"HSE06": 0.73, "DD-r²SCAN": 0.73, "HISS": 0.75, "r²SCAN": 0.7}, "longest_move_of_an_atom_Å": {"HSE06": 0.07, "DD-r²SCAN": 0.07, "HISS": 0.08, "r²SCAN": 0.07}, "part_of_each_relaxation_energy_from_ions_beyond_the_cell_eV": 0.09, "states": [{"charge": 2, "net_spin_μB": 1, "structure_in_HSE06": "One C lies 0.65 Å from a 4-fold site of Si, with 3 C at 1.41 to 1.47 Å. One C lies 0.76 Å from a 4-fold site of Si, with 2 C at 1.41 to 1.51 Å and 1 N at 1.48 Å. One N lies on a 4-fold site of C, with 1 C at 1.48 Å and 3 Si at 1.86 to 2.11 Å.", "relaxation_energy_eV": {"HSE06": 0.44, "DD-r²SCAN": 0.45, "HISS": 0.49, "r²SCAN": 0.41}, "phonon_energy_meV": {"HSE06": 75, "DD-r²SCAN": 76, "HISS": 78, "r²SCAN": 75}, "Huang_Rhys_factor": {"HSE06": 5.4, "DD-r²SCAN": 5.5, "HISS": 5.9, "r²SCAN": 5.0}}, {"charge": 1, "net_spin_μB": 0, "structure_in_HSE06": "One C lies 0.68 Å from a 4-fold site of Si, with 3 C at 1.41 to 1.52 Å. One C lies 0.73 Å from a 4-fold site of Si, with 2 C at 1.41 to 1.52 Å and 1 N at 1.50 Å. One N lies on a 4-fold site of C, with 1 C at 1.50 Å and 3 Si at 1.85 to 2.10 Å.", "relaxation_energy_eV": {"HSE06": 0.4, "DD-r²SCAN": 0.42, "HISS": 0.45, "r²SCAN": 0.37}, "phonon_energy_meV": {"HSE06": 70, "DD-r²SCAN": 72, "HISS": 73, "r²SCAN": 70}, "Huang_Rhys_factor": {"HSE06": 5.1, "DD-r²SCAN": 5.3, "HISS": 5.7, "r²SCAN": 4.8}}], "electron_capture": {"reaction": "C_Si–N_i(+2) + e⁻ → C_Si–N_i(+1)", "centre": "attractive", "energy_released_eV": {"HSE06": 2.17, "DD-r²SCAN": 2.48, "HISS": 2.53, "r²SCAN": 2.02}, "barrier_rests_on_an_extended_curve_in": "HSE06 and r²SCAN", "barrier_on_the_curves_eV": {"HSE06": "over 2.5", "DD-r²SCAN": "over 2.5", "HISS": "over 2.5", "r²SCAN": "over 2.5"}, "Marcus's_barrier_eV": {"HSE06": 1.84, "DD-r²SCAN": 2.4, "HISS": 2.25, "r²SCAN": 1.71}, "emitted_light_eV": {"HSE06": 1.77, "DD-r²SCAN": 2.06, "HISS": 2.08, "r²SCAN": 1.65}, "its_width_at_0_K_eV": {"HSE06": 0.41, "DD-r²SCAN": 0.43, "HISS": 0.44, "r²SCAN": 0.4}, "absorbed_light_that_frees_the_carrier_eV": {"HSE06": 2.6, "DD-r²SCAN": 2.93, "HISS": 3.02, "r²SCAN": 2.43}, "doubts_on_the_cross_section": "In HSE06 the capture releases over three times its relaxation energy, where one vibration gives far too little, and other routes usually take over. An attractive centre often captures much faster through its hydrogen-like states.", "direct_multiphonon_cross_section_at_300_K_cm²": {"HSE06": 3e-23, "DD-r²SCAN": "under 1e-24", "HISS": "under 1e-24", "r²SCAN": 2.6e-22}, "in_HSE06": {"coupling_eV_per_u½Å": 0.11, "coupling_taken_at": "C_Si–N_i(+1)", "Sommerfeld_factor_at_300_K": 19.0, "coefficient_at_300_K_cm³_per_s": 5.8e-16, "cross_section_cm²": {"150 K": 3.7e-23, "450 K": 5.3e-23}, "its_activation_energy_near_300_K_eV": 0.02}}, "hole_capture": {"reaction": "C_Si–N_i(+1) + h⁺ → C_Si–N_i(+2)", "centre": "repulsive", "energy_released_eV": {"HSE06": 0.97, "DD-r²SCAN": 1.02, "HISS": 1.15, "r²SCAN": 0.58}, "barrier_rests_on_an_extended_curve_in": "HISS", "barrier_on_the_curves_eV": {"HSE06": 0.15, "DD-r²SCAN": 0.17, "HISS": 0.21, "r²SCAN": 0.02}, "Marcus's_barrier_eV": {"HSE06": 0.19, "DD-r²SCAN": 0.2, "HISS": 0.25, "r²SCAN": 0.02}, "emitted_light_eV": {"HSE06": 0.54, "DD-r²SCAN": 0.57, "HISS": 0.66, "r²SCAN": 0.18}, "its_width_at_0_K_eV": {"HISS": 0.49}, "absorbed_light_that_frees_the_carrier_eV": {"HSE06": 1.37, "DD-r²SCAN": 1.44, "HISS": 1.6, "r²SCAN": 0.96}, "direct_multiphonon_cross_section_at_300_K_cm²": {"HSE06": 2.5e-19, "DD-r²SCAN": 2.1e-19, "HISS": 1.2e-19, "r²SCAN": 1.8e-18}, "its_range_among_the_hybrids_in_decades": 0.3, "in_HSE06": {"coupling_eV_per_u½Å": 0.021, "coupling_taken_at": "C_Si–N_i(+2)", "Sommerfeld_factor_at_300_K": 0.0028, "coefficient_at_300_K_cm³_per_s": 2.3e-12, "cross_section_cm²": {"150 K": 3.7e-20, "450 K": 7.3e-19}, "its_activation_energy_near_300_K_eV": 0.07}}, "agreement_between_methods": {"the_level_lies": {"in the gap's lower half": "HSE06, DD-r²SCAN, HISS and r²SCAN"}, "the_lower_barrier_on_the_curves_is": {"the hole's": "HSE06, DD-r²SCAN, HISS and r²SCAN"}, "the_electron's_capture_is": {"inverted": "HSE06, DD-r²SCAN, HISS and r²SCAN"}, "the_hole's_capture_is": {"inverted": "HSE06, DD-r²SCAN, HISS and r²SCAN"}, "range_of_λ_among_the_hybrids_as_percent_of_its_mean": 13}, "atoms_in_HSE06": {"orbital_that_takes_the_carrier": "By Löwdin's projections at x = 0.5 and one k-point, which can make like atoms differ, it has 47% on C1 (mostly p), and 4% on the half of the atoms that is furthest from the defect.", "bonds_and_near_distances_that_change_most_Å_from_+2_to_+1": ["C3–Si6 2.003 → 1.934", "Si7–C3 2.015 → 1.951", "C3–C1 1.455 → 1.517", "C4–C1 1.473 → 1.525", "Si4–C4 1.916 → 1.865", "Si5–C4 1.912 → 1.868"], "columns": "atom | place at x = 0, in Å from the defect's middle | move to x = 1, in Å | moments at x = 0 and 1, in μB | Bader charges likewise", "nearest_atoms": ["N1 | -0.12 1.14 -0.49 | -0.02 0.00 -0.01 | 0.06 0.02 | -1.89 -1.92", "C1 | 0.55 -0.88 0.65 | 0.06 0.05 0.00 | 0.04 -0.40 | -0.01 -0.09", "C2 | -0.43 -0.27 -0.16 | 0.04 -0.03 -0.02 | 0.48 0.44 | 0.19 0.15", "C3 | 0.30 -0.75 2.08 | -0.04 0.03 0.05 | 0.03 -0.01 | -1.81 -2.01", "C4 | 1.60 -1.51 -0.16 | 0.06 -0.03 -0.02 | 0.03 -0.01 | -1.86 -2.03", "C5 | -1.49 -1.31 -0.46 | -0.01 0.00 0.00 | 0.06 0.03 | -1.91 -1.97", "Si1 | -1.55 2.08 0.25 | 0.00 -0.01 0.00 | 0.03 0.02 | 2.91 2.91", "Si2 | 0.04 1.18 -2.36 | -0.01 0.00 0.01 | 0.03 0.02 | 2.92 2.92", "Si3 | 1.64 2.03 0.27 | -0.02 -0.04 0.00 | 0.01 -0.02 | 2.81 2.80", "Si4 | 3.23 -0.64 0.34 | 0.00 -0.01 -0.03 | 0.01 -0.03 | 2.85 2.87", "Si5 | 1.66 -3.35 0.34 | 0.00 0.02 -0.02 | 0.01 -0.02 | 2.86 2.86", "Si6 | 0.11 1.13 2.75 | 0.01 -0.02 0.01 | 0.00 -0.03 | 2.82 2.83", "Si7 | -1.44 -1.52 2.75 | 0.03 0.01 -0.01 | 0.00 -0.03 | 2.82 2.82"]}, "curves_in_HSE06": {"columns": "x | Q in u½Å | the cell's energy in eV above its own minimum, of C_Si–N_i(+2) | of C_Si–N_i(+1). Brackets mark a point that the curve leaves out, as one charge's electrons are changing their state there or before it, and a dash one that wasn't obtained.", "points": ["-2.68 | -1.95 | 2.597 | (3.993)", "-1.97 | -1.43 | 1.400 | 2.648", "-1.30 | -0.94 | 0.602 | 1.593", "-0.63 | -0.46 | 0.142 | 0.811", "0.00 | 0.00 | 0.000 | 0.306", "0.25 | 0.18 | 0.022 | 0.173", "0.50 | 0.36 | 0.088 | 0.077", "0.75 | 0.55 | 0.196 | 0.019", "1.00 | 0.73 | 0.347 | 0.000", "1.67 | 1.22 | 0.955 | 0.142", "2.38 | 1.73 | (1.513) | 0.603", "3.11 | 2.26 | (2.516) | 1.402", "3.86 | 2.81 | (3.930) | 2.601"]}, "repeats": {"HSE06_in_96_sites_at_one_k_point": {"level_above_valence_band_eV": 0.98, "distance_u½Å": 0.7, "relaxation_energies_eV": [0.43, 0.39], "barriers_eV": {"electron": "over 2.5", "hole": 0.21}, "sum_of_that_cell's_own_two_relaxation_energies_at_those_structures_eV": {"HSE06 in our DFT code": 0.61, "HSE06 in VASP 6.6.1, at 600 eV": 0.607, "the RPA on HSE06's orbitals, in our DFT code, for which one k-point is rough, above all in a narrow gap": 0.606}}, "HSE06_in_320_sites_at_one_k_point": {"level_above_valence_band_eV": 0.97, "distance_u½Å": 0.75, "relaxation_energies_eV": [0.43, 0.39], "barriers_eV": {"electron": "over 2.5", "hole": 0.15}, "cross_sections_at_300_K_cm²": {"electron": 9.3e-24, "hole": 2.7e-19}}}, "host_crystal": {"primitive_cell_Å": ["3.0779 0.0000 0.0000", "-1.5390 2.6655 0.0000", "0.0000 0.0000 10.0772"], "supercell_matrix": [[0, 4, 0], [2, -1, -1], [-5, -2, 0]], "nearest_image_Å": 12.3, "means_over_directions_in_r²SCAN": {"optical_permittivity": 6.64, "static_permittivity": 10.0, "mean_longitudinal_optical_phonon_meV": 121}, "masses_of_one_band_and_valley_in_HSE06": {"electron": {"density_of_states": 0.35, "harmonic_mean": 0.34}, "hole": {"density_of_states": 1.6, "harmonic_mean": 0.68}}}, "notes_on_the_results": {"notes_with_values_in_HSE06_unless_they_name_another_method": ["The search for starts, in HSE06 or r²SCAN, met a state a little under its own lowest C_Si–N_i(+2), at this charge or another, in which the host had rearranged further or another defect had formed. That state wasn't taken as a start.", "The search for starts, in HSE06 or r²SCAN, met a state well under its own lowest C_Si–N_i(+1), at this charge or another, in which the host had rearranged further or another defect had formed. That state wasn't taken as a start.", "In the search for starts C_Si–N_i(+1) had another spin within 0.1 eV, so its spin is undecided.", "In r²SCAN the search's lowest C_Si–N_i(+1) had a net spin of 2 μB, but that method's values here are at HSE06's spin.", "C_Si–N_i(+1) has opposed moments, and may be a broken-symmetry stand-in for its true spin state."]}, "run_times": ["HSE06 relaxation and search for lower electronic states in our DFT code, 3 runs (161 atoms): 38 to 66 s each on one H100.", "HSE06 in our DFT code: both charges' relaxations, the points of both curves, and the searches for lower electronic states, 3 runs (97 to 321 atoms): 84 to 428 s each on one H100.", "HSE06 relaxation of the perfect supercell, and band edges in the primitive cell, in our DFT code (160 atoms): 14 s on one H200.", "HSE06 electron–phonon couplings with the band edges in our DFT code, 2 runs (161 to 321 atoms): 165 to 362 s each on one H100.", "DD-r²SCAN in our DFT code: both charges' relaxations, the points of both curves, and the searches for lower electronic states (161 atoms): 364 s on one H100.", "DD-r²SCAN relaxation of the perfect supercell, and band edges in the primitive cell, in our DFT code (160 atoms): 15 s on one H200.", "HISS in our DFT code: both charges' relaxations, the points of both curves, and the searches for lower electronic states (161 atoms): 331 s on one H100.", "HISS relaxation of the perfect supercell, and band edges in the primitive cell, in our DFT code (160 atoms): 38 s on one H200.", "r²SCAN in our DFT code: both charges' relaxations, the points of both curves, and the searches for lower electronic states (161 atoms): 1,859 s on 32 vCPUs (Intel Xeon 6975P-C).", "r²SCAN relaxation of the perfect supercell, and band edges in the primitive cell, in our DFT code (160 atoms): 17 s on 32 vCPUs (AMD EPYC).", "HSE06 relaxation of the perfect supercell, and band edges in the primitive cell, in our DFT code, 2 runs (96 to 320 atoms): 11 to 15 s each on one H100.", "two points in the RPA on HSE06's orbitals in our DFT code, in the small cell, 2 runs (97 atoms): 226 to 227 s each on one H100."]}